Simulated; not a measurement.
{"formula": "Ca", "space_group": "Fm-3m", "property": "sound speeds, the Debye temperature, and rough estimates of the thermal conductivity", "method": {"name": "Christoffel's equation for sound, starting from the crystal as relaxed in RPBE", "program": "dft", "run_in": "RPBE", "by_quantity": ["Debye temperature, longitudinal speed of sound, transverse speed of sound: RPBE, from the elastic constants"], "in_general": "The elastic constants, from strained cells in the ground state's own method, give the speeds and the Debye temperature. Cahill's model gives the conductivity of a glass, and Slack's formula a rough one for the crystal, with no scattering calculated and the anharmonicity guessed from Poisson's ratio. In our test on 51 measured crystals, with r²SCAN's elastic constants, Slack's was typically off by a factor of 2.6, either way. The ground state's own program gives the stresses. Our own scripts fit the elastic constants to them, and apply the published formulas."}, "structure": {"cell": {"a": 5.622}, "sites": [["Ca", "4a", 0, 0, 0]], "relaxed_in": "RPBE", "starting_structure": "a measured one from the Crystallography Open Database"}, "values": {"longitudinal_sound_speed_of_a_polycrystal_in_km/s": 4.25, "shear_sound_speed_of_a_polycrystal_in_km/s": 2.35, "Debye_mean_of_the_sound_speeds_in_km/s": 2.54, "highest_sound_speed_in_any_direction_in_km/s": 4.81, "lowest_sound_speed_in_any_direction_in_km/s": 1.59, "acoustic_impedance_of_a_polycrystal_in_MRayl": 6.4, "Debye_temperature_from_the_elastic_constants_in_K": 213, "least_lattice_thermal_conductivity_at_300_K_by_Cahill's_model_in_W/(m_K)": 0.38, "lattice_thermal_conductivity_at_300_K_by_Slack's_formula_in_W/(m_K)": null}, "notes_on_the_results": {"notes": ["Sound, from the elastic constants by the DFT code's RPBE: in a polycrystal 4.25 km/s lengthwise and 2.35 in shear, from a bulk modulus of 16.0 GPa, a shear modulus of 8.3 GPa and a density of 1.50 g/cm³. Its acoustic impedance is 6.4 MRayl.", "The three waves' speeds in km/s are 3.75, 3.05 and 3.05 along a. Over all directions they range from 1.59 to 4.81.", "Debye temperature: 213 K, from a mean speed of 2.54 km/s, which is over the single crystal's directions and weights the slowest waves most.", "Cahill's model gives 0.38 W/(m K) at 300 K for the conductivity that its lattice would have as a glass, which is roughly the least that it could have.", "In RPBE it is a metal, whose electrons carry and scatter heat, so Slack's estimate is left out."]}, "run_times": {"this_calculation": ["RPBE relaxation in a fixed cell for the elastic constants, 2 runs (1 atom, 21×21×21 k-mesh, 1 step): 4 to 5 s each on 4 vCPUs (AMD EPYC)."]}}